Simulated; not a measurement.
{"formula": "CsCeTe4", "space_group": "P4/nbm", "property": "lattice thermal conductivity", "of": {"temperature_K": 300}, "method": {"name": "the phonons' Boltzmann equation with three-phonon, four-phonon and isotope scattering but none by spins, and wave-like tunnelling between branches, on forces from r²SCAN+rVV10", "program": "The DFT code, phono3py 4.13 and FourPhonon 1.3, with our own scripts for the force constants", "known_error": "In our test of r²SCAN near 300 K on 44 crystals that are bonded in three dimensions, it lay typically 13% above single crystals' measured values and 50% above polycrystals', and one in ten was off by a factor of 2. None of those was a metal or a magnet, or held hydrogen."}, "notes": ["The crystal is taken as perfectly ordered, and any mixing of its elements on one kind of site, as in a solid solution, would usually lower the conductivity, and greatly if their masses differ widely.", "The conductivity is a mean over directions, for the perfect lattice as it is at 0 K, whether or not that survives to this temperature.", "The force constants were fitted to the forces in 76 randomly displaced supercells, with Born charges found by perturbation theory with PBEsol+U, on the crystal as relaxed in that, with a U of 4 eV on Ce.", "The forces are those of the ferromagnetic state that was calculated, at 0 K. Heat that the spins carry is left out, and so is their scattering of phonons. That scattering would lower the lattice's part, above all where the spins are disordered. In our test at 300 K, MnF₂, MnO and MnTe, and NiO and Fe₂O₃ with a U, came out at 0.7 to 1.4 times their measured conductivities, but Cr₂O₃ at 3.4 times.", "The strongest bonds set the cubic forces' share, which says little of a loosely held atom.", "The carriers' medians are weighted by the heat that each mode carries, and that of the free path needn't be the product of the other two. These medians follow whichever modes still carry the heat, so more scattering can raise them.", "Branches are counted from the lowest at each wavevector.", "The phonons' mesh has 847 wavevectors, and a listed mode's share of the heat is that of all its equivalent wavevectors together. The modes nearest Γ also stand for the longer waves that the mesh misses, so their shares, and those of the lowest frequencies, depend on the mesh.", "Tunnelling between branches is in the conductivity, and is left out of the shares of the heat and of the medians.", "The heat capacity and the diffusivity too are the vibrations' alone.", "Wavevectors q are in the reciprocal axes of the conventional cell.", "The values leave out spin–orbit coupling.", "The remaining notes are on the crystal's structure and ground state.", "r²SCAN leaves the 4f electron of trivalent Ce at the Fermi level, which can make an insulator a metal. A partly filled 4f shell has several states in r²SCAN, and a calculation can end in one that is up to 0.1 eV per atom above the lowest.", "Beside the open 4f shell of trivalent Ce, Eu or Yb, the gap in r²SCAN+rVV10 usually opens at the 4f levels, and was 4 to 8 times too narrow in our tests on five oxides.", "r²SCAN+rVV10 can choose the wrong magnetic order, or give one to a crystal that really has none."], "caution": "Some of these results are doubtful; see the notes after them.", "values": {"conductivity_W_per_m_K": 0.96, "conductivity_by_axis_W_per_m_K": {"a": 1.1, "b": 1.1, "c": 0.58}, "isotopically_pure_conductivity_W_per_m_K": 0.96, "conductivity_in_100_nm_grains_W_per_m_K": 0.72, "conductivity_by_axis_within_one_100_nm_grain_W_per_m_K": {"a": 0.87, "b": 0.87, "c": 0.44}, "frequency_below_which_heat_is_carried_in_100_nm_grains_cm-1": {"50%": 33, "90%": 69}, "percent_of_heat_by_the_lowest_three_branches_in_100_nm_grains": 59, "lattice_thermal_diffusivity_mm2_per_s": 0.9, "isochoric_heat_capacity_MJ_per_m3_K": 1.06, "heat_carriers": {"median_free_path_nm": 17, "median_speed_km_per_s": 1.6, "median_lifetime_ps": 11, "percent_of_heat_capacity_that_carries_half_the_heat": 1.0}, "frequency_below_which_heat_is_carried_cm-1": {"50%": 27, "90%": 65}, "percent_of_heat_by_frequency_cm-1": {"0 to 20": 34, "20 to 30": 22, "30 to 40": 15, "40 to 50": 9, "50 to 60": 7, "60 to 70": 6, "70 to 80": 3, "over 80": 4}, "percent_of_heat_by_branch": {"1": 19, "2": 24, "3": 25, "4": 4, "5": 3, "6": 1, "7 to 36": 23}, "modes_that_carry_the_most_heat": [{"branch": 3, "at": "q = (1/11, 0, 0)", "equivalent_wavevectors": 4, "frequency_cm-1": 13, "speed_km_per_s": 3.0, "lifetime_ps": 92, "percent_of_heat": 7.1}, {"branch": 1, "at": "q = (1/11, 0, 1/7)", "equivalent_wavevectors": 8, "frequency_cm-1": 11, "speed_km_per_s": 1.6, "lifetime_ps": 81, "percent_of_heat": 3.4}, {"branch": 2, "at": "q = (1/11, 0, 0)", "equivalent_wavevectors": 4, "frequency_cm-1": 10, "speed_km_per_s": 2.3, "lifetime_ps": 63, "percent_of_heat": 2.8}, {"branch": 3, "at": "q = (1/11, 1/11, 0)", "equivalent_wavevectors": 4, "frequency_cm-1": 22, "speed_km_per_s": 3.4, "lifetime_ps": 33, "percent_of_heat": 2.8}, {"branch": 2, "at": "q = (1/11, 0, 1/7)", "equivalent_wavevectors": 8, "frequency_cm-1": 13, "speed_km_per_s": 2.0, "lifetime_ps": 33, "percent_of_heat": 2.2}, {"branch": 3, "at": "q = (0, 0, 1/7)", "equivalent_wavevectors": 2, "frequency_cm-1": 14, "speed_km_per_s": 2.6, "lifetime_ps": 57, "percent_of_heat": 2.0}, {"branch": 3, "at": "q = (1/11, 0, 1/7)", "equivalent_wavevectors": 8, "frequency_cm-1": 18, "speed_km_per_s": 2.6, "lifetime_ps": 19, "percent_of_heat": 2.0}, {"branch": 3, "at": "q = (1/11, 1/11, 1/7)", "equivalent_wavevectors": 8, "frequency_cm-1": 24, "speed_km_per_s": 3.1, "lifetime_ps": 15, "percent_of_heat": 1.9}], "heat_capacity_weighted_anharmonic_linewidth_percent_of_frequency": 3.0, "cubic_forces_at_classical_thermal_displacements_percent_of_harmonic": 24, "four_phonon_percent_of_heat_carrying_phonons_scattering": 7, "tunnelling_percent_of_conductivity": 9}, "structure": {"origin_choice": 2, "cell": {"a": 6.982, "c": 9.48}, "sites": [["Cs", "2a", 0.25, 0.25, 0], ["Ce", "2b", 0.25, 0.25, 0.5], ["Te", "8m", 0.1085, 0.8915, 0.3003]], "relaxed_in": "r²SCAN+rVV10", "starting_structure": "a calculated one from the Open Quantum Materials Database"}, "ground_state": {"method": "r²SCAN+rVV10", "program": "dft", "energy_above_hull_meV_per_atom": 3, "magnetic_order": "ferromagnetic", "kind_of_order_is_decided_in_this_method": false}, "notes_on_the_results": {"notes": ["The conductivity would be 7% higher without four-phonon scattering, and unchanged in the relaxation-time approximation.", "Our own correction for the longest sound waves, which phono3py's mesh samples poorly, gives 10% of the conductivity.", "The grains' walls are taken to scatter every phonon. The conductivity in grains includes 0.09 W/(m K) of tunnelling, which was calculated again with the walls' scattering added to the modes' widths. The values by axis within one grain include tunnelling.", "Tunnelling isn't calculated again for the mean values without four-phonon scattering and with one isotope of each element, but is held at 0.09 W/(m K).", "By the fitted force constants, the lowest optical mode at Γ is 26 cm⁻¹, with 71% of its kinetic energy on Te and 21% on Ce; and the lowest mode of the waves that double the cell, at Z, is 20 cm⁻¹, moving the atoms mostly perpendicular to c, with 78% of its kinetic energy on Te and 22% on Ce. Under 40 cm⁻¹ the fit can be off by tens of cm⁻¹, and can hide a weak instability. A mode can be low because its atoms are heavy, so these shares needn't show which atom is held most loosely.", "The fitted force constants give no imaginary phonon.", "Its harmonic spectrum, by frozen waves, isn't settled, since in the runs for the forces the crystal didn't keep the energy or the gap with which it relaxed. So its stability isn't known, and the same may have spoilt the numbers here.", "The remaining notes are on the crystal's structure and ground state.", "The magnetic order is undecided, since the states that were compared may fill their orbitals differently."]}, "run_times": {"this_property": ["Drawing of randomly displaced supercells: 1 s on 4 vCPUs (AMD EPYC).", "r²SCAN+rVV10 single point, 80 runs (spin-polarised): from 73 s (36 atoms, 4 k-points) to 17 min (60 atoms, 12 k-points) on 16 vCPUs, summing to 6.3 h.", "PBEsol+U single point, 5 runs (12 atoms, spin-polarised): from 14 s (18 k-points, light settings) to 2.4 min (36 k-points) on 4 vCPUs (Intel Xeon), summing to 5.2 min.", "PBEsol+U search for the lowest filling of the orbitals, 2 runs (12 atoms, 8 k-points, spin-polarised, light settings): 9 s to 2.0 min each on 4 vCPUs (Intel Xeon).", "PBEsol+U relaxation (12 atoms, 36 k-points, spin-polarised, 7 steps): 3.0 min on 4 vCPUs (Intel Xeon).", "PBEsol+U relaxation (12 atoms, 96 k-points, spin-polarised, 3 steps): 50 s on 16 vCPUs (Intel Xeon).", "PBEsol+U single point with band energies (12 atoms, 96 k-points, bands at 39 k-points, spin-polarised): 31 s on 16 vCPUs (Intel Xeon).", "PBEsol+U single point with band energies (12 atoms, 96 k-points, bands at 10 k-points, spin-polarised): 64 s on 4 vCPUs (Intel Xeon).", "PBEsol+U DFPT permittivity and Born charges with their ground state, 2 runs (12 atoms, spin-polarised): 4.5 min (64 k-points, 240-point k-mesh for the field's response in a reduced basis) and 7.8 min (192 k-points, 800-point k-mesh for the field's response in a reduced basis) on 32 vCPUs (Intel Xeon).", "phono3py and FourPhonon, phonon Boltzmann transport with three-phonon scattering and randomly sampled four-phonon processes, after a fit of force constants to given forces (12 atoms, 847 three-phonon q-points): 3.7 min on 16 vCPUs (AMD EPYC).", "Together these used 110 vCPU-hours."]}}